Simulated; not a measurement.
{"formula": "Ba2YCu4O8", "space_group": "Cmmm", "property": "thermal expansion", "method": {"name": "the quasi-harmonic approximation to first order (Grüneisen's relation), by finite displacements in r²SCAN", "program": "The DFT code for the forces and stresses, with our own scripts for the phonons and their sums", "known_error": "In our test of r²SCAN on 24 metals, mostly elements, which left out unsettled results, the mean coefficient near 300 K was typically 10% from the measured one, and nine in ten were within 27%."}, "notes": ["Wavevectors q are in the reciprocal axes of the conventional cell.", "The remaining notes are on the crystal's structure and ground state.", "Without a U, r²SCAN can turn an insulating oxide or halide with moments into a metal.", "r²SCAN can give a metal moments that are too large, or that the real one lacks, and can choose the wrong order."], "caution": "The crystal's structure or ground state is in some doubt; see the notes after the results.", "structure": {"cell": {"a": 3.854, "b": 27.102, "c": 3.857}, "sites": [["Ba", "4i", 0, 0.1352, 0], ["Y", "2a", 0, 0, 0], ["Cu", "4j", 0, 0.2872, 0.5], ["Cu", "4j", 0, 0.4389, 0.5], ["O", "4i", 0, 0.4472, 0], ["O", "4j", 0, 0.0525, 0.5], ["O", "4j", 0, 0.2182, 0.5], ["O", "4j", 0, 0.3543, 0.5]], "relaxed_in": "r²SCAN", "starting_structure": "a measured one from the Crystallography Open Database"}, "values": {"mean_linear_expansion_at_300_K_1e-6_per_K": null}, "measured": ["The measured bulk modulus is 108.4 GPa, fitted with a pressure derivative of 7.14, at room temperature, by synchrotron x-ray diffraction, on a powder (Nakayama et al., arXiv:1408.2613, 2014)."], "ground_state": {"method": "r²SCAN", "program": "dft", "energy_above_hull_meV_per_atom": 0, "magnetic_order": "antiferromagnetic"}, "notes_on_the_results": {"notes": ["The expansion isn't settled, since its modes vary too much over the zone: a set of wavevectors and a finer one give mean linear coefficients of 10.9 and 11.5 × 10⁻⁶/K, and differ by up to 4.0 along an axis. The numbers that follow may be far off, and aren't counted as results. The phonons are frozen waves at one special wavevector, in a supercell of 60 atoms, with the crystal pulled and pushed by up to 0.8%. As a check, another set that samples the zone more coarsely (one special wavevector, in a supercell of 60 atoms) gives a mean coefficient of 10.9 × 10⁻⁶/K and a mean Grüneisen parameter of 1.38, both at 300 K. Along an axis the two sets' coefficients differ by up to 4.0 × 10⁻⁶/K. Both sets were chosen by the learned potential PET-OMat, which gives 15.2 × 10⁻⁶/K for the mean coefficient at 300 K, on a structure that the potential relaxed and DFT didn't.", "At 300 K the mean linear coefficient is 11.5 × 10⁻⁶/K: 7.2 along a, 16.9 along b and 10.4 along c. The mean coefficient is 6.5 at 100 K, 10.1 at 200 K, 12.1 at 400 K, 12.5 at 500 K, 12.8 at 700 K and 12.9 at 1000 K, and averages 12.6 from 300 to 1000 K. By 1300 K its length along an axis has changed by over 1.7%, beyond which this first-order theory isn't trusted. At face value, and if the crystal stays solid, it gives 13.0 at 1300 K. The modes and the stiffness are kept as at 0 K, so above 300 K a real crystal's coefficient usually rises further than these do.", "At 300 K the coefficient is the mean Grüneisen parameter, 1.44, times the heat capacity, 2.60 J/(K cm³), over three times the bulk modulus, 108.8 GPa by Reuss's bound, all at the volume that zero-point motion gives at 0 K. The first two multiply to the thermal pressure coefficient, by which the pressure rises at fixed volume: 3.75 MPa/K. The full quasi-harmonic approximation, which lets the crystal soften as it swells, gives 12.4 × 10⁻⁶/K, which is no surer. Here the full approximation takes each frequency as a straight line in the strain. In our test on seven cubic crystals, a fifth to a third of its rise over the first-order value came from that simplification.", "The lowest third of the modes, at 119 cm⁻¹ on average and with 39% of their kinetic energy on Ba, have a Grüneisen parameter of 1.87, and add 5.7 × 10⁻⁶/K to the mean coefficient. For the middle third (247 cm⁻¹, 60% on O) those are 1.28 and 3.6, and for the highest (466 cm⁻¹, 89% on O) 1.08 and 2.3. In the coarser set of wavevectors the parameters differ from these by up to 0.22, and the frequencies by up to 6%. No mode at these wavevectors has a negative Grüneisen parameter.", "If the cell were held, the thermal pressure would grow by 4.39 along a, 3.66 along b and 3.70 along c, in MPa/K. The compliances that turn that into strain, at the volume of 0 K, are S₁₁ = 5.10, S₂₂ = 8.00, S₃₃ = 6.99, S₁₂ = −1.72, S₁₃ = −2.42 and S₂₃ = −1.32 per TPa.", "Zero-point motion changes the static crystal's volume by +0.68%, and warming to 300 K by a further +0.67%, which makes 13.61 Å³ per atom. That takes the bulk modulus from the static crystal's 112.4 GPa to 104.0. The heat capacity at 300 K is 21.1 J/(K·mol of atoms) at constant volume, and 21.5 at constant pressure. Of each, 0.1 is the electrons'.", "The calculated modes' frequencies follow, in cm⁻¹ at the volume of 0 K, with each one's Grüneisen parameter under an even pressure in brackets. At q = (1/4, 1/4, 1/4): 69 (1.86), 75 (0.99), 85 (2.42), 88 (2.33), 97 (2.94), 100 (2.80), 105 (2.01), 121 (1.67), 123 (2.01), 132 (2.76), 141 (1.73), 145 (0.87), 164 (1.22), 170 (1.20), 174 (1.19), 180 (2.26), 186 (1.09), 206 (1.49), 213 (1.60), 222 (1.73), 231 (0.97), 236 (1.03), 239 (1.13), 241 (1.12), 261 (1.26), 285 (0.88), 288 (0.89), 298 (1.18), 302 (1.31), 324 (1.12), 334 (1.13), 343 (1.14), 370 (1.00), 403 (0.91), 415 (0.88), 445 (1.80), 457 (0.89), 459 (1.63), 459 (0.98), 488 (0.88), 506 (1.07), 556 (1.00), 562 (0.92), 596 (0.97), 598 (0.92).", "In DFT the crystal has no imaginary mode at the wavevectors that were calculated for these numbers, near the volume that zero-point motion gives it. The electrons are smeared by 0.25 eV, which can hide an instability that comes from states near the Fermi level. The crystal is stable throughout the zone in the learned potential PET-OMat, on a structure that the potential relaxed and DFT didn't. In a metal the axes are much less sure than their mean. Left out are defects, melting and other changes of phase, and any anharmonicity beyond the modes' shift with strain. The spins are held in their order of 0 K at every temperature, so the change of volume as that order is lost, as in Invar, is left out too, as is their heat capacity. Heat's excitation of an ion's low-lying d or f levels isn't calculated, so where such levels are unequally filled the axes can be far off.", "A separate calculation of its harmonic spectrum, by frozen waves, found no imaginary mode at its own wavevectors.", "The remaining notes are on the crystal's structure and ground state.", "Learned potentials relaxed some other structures of this formula and put them higher, and DFT didn't calculate them, so one may still be lower."]}, "run_times": {"this_property": ["The learned potential PET-OMat, relaxation, and quasi-harmonic phonons in supercells (15-atom unit cell): 3.4 min on 4 vCPUs (AMD EPYC).", "r²SCAN single point, 38 runs (30 atoms, 100 k-points, spin-polarised): 34 s to 2.0 min each on 16 vCPUs, summing to 34 min.", "r²SCAN single point, 242 runs (spin-polarised): from 54 s (30 atoms, 100 k-points) to 12 min (60 atoms, 36 k-points) on 16 vCPUs, summing to 21 h.", "Together these used 353 vCPU-hours."]}}